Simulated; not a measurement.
{"formula": "Nb2Ru5GaSi2", "space_group": "P4/mbm", "property": "optical response and colour of a metal", "method": {"name": "r²SCAN", "program": "dft", "known_error": "In our tests on 21 metals, its reflectance near 633 nm missed the measured one by 4 percentage points in the median, but by 19 to 28 in copper, TiN and AuAl₂, and in an earlier test by 38 in VN."}, "notes": ["The spectrum is that of independent particles, without local fields or spin–orbit coupling. The free electrons' damping isn't calculated, but taken as 0.1 eV. The transitions between bands are smeared by 0.1 eV, and their lifetimes, which would smooth peaks and dips, are left out.", "A reflectance is a flat surface's at normal incidence, and the colour is that of its mirror reflection in daylight. They and ε are means over polarisations. The film is free-standing and has that mean ε, and the sunlight is AM1.5G. The sphere is far smaller than the wavelength, and a value for a range is a mean over photon energy. The dip is the lowest clear local minimum from 390 to 750 nm, and its place is only rough.", "The lowest plasmon is taken as the first energy at which ε₁ rises through zero with an ε₂ under 2, or under 5 if that zero is sharp. The strongest peak of energy loss can lie far higher. Over 8 eV ε₁ often grazes zero, so the plasmon can be many eV wide, and another zero could have counted. Its energy hasn't been tested against measurement."], "structure": {"cell": {"a": 9.639, "c": 3.082}, "sites": [["Nb", "4g", 0.1741, 0.6741, 0], ["Ru", "2c", 0, 0.5, 0.5], ["Ru", "8j", 0.0639, 0.2053, 0.5], ["Ga", "2a", 0, 0, 0], ["Si", "4g", 0.3707, 0.8707, 0]], "relaxed_in": "r²SCAN", "starting_structure": "a calculated one from the Alexandria database"}, "values": {"unscreened_plasma_energy_of_free_electrons_eV": 2.99, "least_unscreened_plasma_energy_over_polarisations_eV": 1.48, "polarisation_of_plasmon_and_onset": "along c", "lowest_plasmon_eV": 22.08, "interband_onset_eV": null, "reflectance_percent": {"450 nm": 51, "550 nm": 49, "633 nm": 54, "650 nm": 54}, "permittivity_at_633_nm": {"ε1": 7.1, "ε2": 25}, "dip_in_reflectance": {"wavelength_nm": 550, "reflectance_percent": 49}, "interband_ε2": {"0.5 eV": 14, "0.75 eV": 25, "1 eV": 29, "1.25 eV": 29, "1.5 eV": 33, "2 eV": 24, "3 eV": 24, "5 eV": 9.4}, "colour_CIELAB": {"L*": 76, "a*": 2, "b*": -1, "C*": 2}, "sunlight_absorbed_by_an_opaque_piece_percent": 45, "daylight_through_a_10_nm_film_percent": 20, "width_of_hyperbolic_range_eV": 0.23, "absorption_of_a_small_sphere_in_water_um2_per_um3": {"400 to 700 nm": 9.2, "700 to 1350 nm": 3.5}, "mean_interband_ε2_from_800_to_2500_nm": 27}, "ground_state": {"method": "r²SCAN", "program": "dft", "energy_above_hull_meV_per_atom": 84, "magnetic_order": "none"}, "notes_on_the_results": {"notes": ["The free electrons' plasma energy is 2.99 eV (1.5 across c and 4.7 along c). The plasmon is given for light polarised along c, where the crystal conducts best. That polarisation's ε₁ first rises through zero at 0.67 eV, but with an ε₂ of 34 that is too damped to count as a plasmon. The lowest zero that is sharp, or has little loss, is the plasmon at 22.08 eV.", "Up to 8 eV, the mean ε₂ of the transitions between bands has a local peak of 33 at 1.5 eV. For light polarised along c, the ε₂ of the transitions between bands is already over 1 at 0.3 eV, the lowest energy that is looked at, so no onset is given. A clear window, in which it stays under 1 just above the plasmon, is looked for only where the plasmon lies under 5 eV.", "At 633 nm, depending on the polarisation, it reflects 55% across c and 52% along c, a contrast of 3 points.", "The absorption of a small sphere of it in water has no strong, clear peak between 0.5 and 5 eV, but rises to 56 μm² per μm³ by 5 eV. The sphere's plasmon needs ε₁ near −3.5 and a small ε₂.", "From 0.3 eV, the lowest energy that is looked at, to 0.53 eV the crystal is hyperbolic: ε₁ is negative for one polarisation and positive for another, and in both larger in size than ε₂. The loss matters least at 0.46 eV, where ε is 31 + 18i across c and −58 + 34i along c. Its upper end is set by the negative ε₁, and just beyond it ε is −28 + 29i along c."]}, "run_times": {"this_property": ["r²SCAN single point with independent-particle optics (20 atoms, 224 k-points, 112-point k-mesh for the optics, 288 bands, k·p interpolation between the k-points): 7.7 min on 4 vCPUs (Intel Xeon)."]}}